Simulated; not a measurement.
{"formula": "InRhF6", "space_group": "R-3", "property": "band gap", "method": {"name": "HSE06, without phonons or spin–orbit coupling, but for the values that name the coupling", "program": "dft"}, "notes": ["If this gap lies between the filled and the empty d levels of Rh, excitations within that shell can absorb light far below it.", "Coordinates of k are in the reciprocal axes of the conventional cell."], "structure": {"cell": {"a": 5.056, "c": 14.168}, "sites": [["In", "3a", 0, 0, 0], ["Rh", "3b", 0, 0, 0.5], ["F", "18f", 0.0122, 0.3526, 0.2483]], "relaxed_in": "r²SCAN", "starting_structure": "a calculated one, made by putting other elements into a structure from the Materials Project or the Crystallography Open Database and relaxing it with the learned potential PET-OMat"}, "values": {"band_gap_eV": 4.0, "gap_type": "direct", "valence_top_at": "zone-boundary point k = (0, 0.5, 1)", "conduction_bottom_at": "zone-boundary point k = (0, 0.5, 1)", "least_direct_gap_eV": 4.0, "band_gap_with_spin_orbit_eV": 3.95}, "ground_state": {"method": "r²SCAN", "program": "dft", "energy_above_hull_meV_per_atom": 19, "band_gap_eV": 2.2, "magnetic_order": "none"}, "notes_on_the_results": {"notes": ["The gap with spin–orbit coupling is HSE06's, less the 0.05 eV that the coupling takes from the gap in r²SCAN on this structure."], "on_the_method": {"known_error": "In our tests on 13 compounds of Ru, Rh or Os without moments, to which it gave under 2.3 eV, HSE06's gap was always wider than the measured one, by 0.35 eV on average."}}, "run_times": {"this_property": ["HSE06 single point with band energies (8 atoms, 98 k-points, bands at 2 k-points): 15 s on 16 vCPUs (AMD EPYC).", "r²SCAN+SOC single point with band energies (8 atoms, 98 k-points, with a search for the band edges over many further k-points): 7 s on 16 vCPUs (AMD EPYC).", "Together these used 5.9 vCPU-minutes.", "Of these, the runs added for a study of the band edges with spin–orbit coupling (methods run: r²SCAN+SOC) used 1.9 vCPU-minutes.", "A calculation may also rest on runs that weren't added for it."]}}